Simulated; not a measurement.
{"formula": "TmVO4", "space_group": "I4_1/amd", "property": "lattice thermal conductivity", "of": {"temperature_K": 300}, "method": {"name": "the phonons' Boltzmann equation with three-phonon, four-phonon and isotope scattering, and wave-like tunnelling between branches, on forces from r²SCAN", "program": "Our DFT code, phono3py 4.13 and FourPhonon 1.3, with our own scripts for the force constants", "known_error": "In our test of r²SCAN near 300 K on 44 crystals that are bonded in three dimensions, it lay typically 13% above single crystals' measured values and 50% above polycrystals', and one in ten was off by a factor of 2."}, "notes": ["The crystal is taken as perfectly ordered, and any mixing of its elements on one kind of site, as in a solid solution, would usually lower the conductivity, and greatly if their masses differ widely.", "The conductivity is a mean over directions, for the perfect lattice as it is at 0 K, whether or not that survives to this temperature.", "The force constants were fitted to the forces in 76 randomly displaced supercells, with Born charges found by perturbation theory in our DFT code with r²SCAN.", "The strongest bonds set the cubic forces' share, which says little of a loosely held atom.", "The carriers' medians are weighted by the heat that each mode carries, and that of the free path needn't be the product of the other two. These medians follow whichever modes still carry the heat, so more scattering can raise them.", "Branches are counted from the lowest at each wavevector.", "The phonons' mesh has 686 wavevectors, and a listed mode's share of the heat is that of all its equivalent wavevectors together. The modes nearest Γ also stand for the longer waves that the mesh misses, so their shares, and those of the lowest frequencies, depend on the mesh.", "Tunnelling between branches is in the conductivity, and is left out of the shares of the heat and of the medians.", "The 4f levels of Tm, which scatter phonons and hold heat in a real crystal, are left out.", "Wavevectors q are in the reciprocal axes of the conventional cell.", "Our tests of these vibrations against measurement had no crystal with a partly filled 4f shell in the core.", "The remaining notes are on the crystal's structure and ground state.", "Tm is calculated as trivalent, with its 4f electrons held in the core, so their moment and levels are left out. Its PAW file is pslibrary's, regenerated with an added f projector that was set by agreement with VASP.", "Tm's empty 4f level may really lie below the conduction band, and narrow the gap.", "The gap in r²SCAN is usually too narrow, unless a real 4f level lies inside it."], "values": {"conductivity_W_per_m_K": 7.5, "conductivity_by_axis_W_per_m_K": {"a": 6.9, "b": 6.9, "c": 8.6}, "isotopically_pure_conductivity_W_per_m_K": 7.5, "conductivity_in_100_nm_grains_W_per_m_K": 5.3, "conductivity_by_axis_within_one_100_nm_grain_W_per_m_K": {"a": 4.8, "b": 4.8, "c": 6.3}, "frequency_below_which_heat_is_carried_in_100_nm_grains_cm-1": {"50%": 80, "90%": 309}, "percent_of_heat_by_the_lowest_three_branches_in_100_nm_grains": 67, "lattice_thermal_diffusivity_mm2_per_s": 3.1, "isochoric_heat_capacity_MJ_per_m3_K": 2.4, "heat_carriers": {"median_free_path_nm": 30, "median_speed_km_per_s": 2.9, "median_lifetime_ps": 9.4, "percent_of_heat_capacity_that_carries_half_the_heat": 1.6}, "frequency_below_which_heat_is_carried_cm-1": {"50%": 65, "90%": 195}, "percent_of_heat_by_frequency_cm-1": {"0 to 50": 30, "50 to 100": 44, "100 to 150": 12, "150 to 200": 4, "200 to 250": 1, "250 to 300": 1, "300 to 350": 3, "over 350": 4}, "percent_of_heat_by_branch": {"1": 33, "2": 24, "3": 19, "4": 1, "5": 3, "6": 4, "7 to 36": 16}, "modes_that_carry_the_most_heat": [{"branch": 1, "at": "q = (1/7, 0, 0)", "equivalent_wavevectors": 4, "frequency_cm-1": 13, "speed_km_per_s": 1.9, "lifetime_ps": 320, "percent_of_heat": 4.4}, {"branch": 3, "at": "q = (1/7, 0, 1/7)", "equivalent_wavevectors": 8, "frequency_cm-1": 65, "speed_km_per_s": 6.2, "lifetime_ps": 13, "percent_of_heat": 3.6}, {"branch": 3, "at": "q = (1/7, 0, 0)", "equivalent_wavevectors": 4, "frequency_cm-1": 44, "speed_km_per_s": 6.3, "lifetime_ps": 22, "percent_of_heat": 3.3}, {"branch": 3, "at": "q = (1/7, 1/7, 1/7)", "equivalent_wavevectors": 8, "frequency_cm-1": 72, "speed_km_per_s": 5.8, "lifetime_ps": 12, "percent_of_heat": 2.6}, {"branch": 1, "at": "q = (1/7, 0, 1/7)", "equivalent_wavevectors": 8, "frequency_cm-1": 26, "speed_km_per_s": 2.6, "lifetime_ps": 48, "percent_of_heat": 2.4}, {"branch": 2, "at": "q = (1/7, 0, 1/7)", "equivalent_wavevectors": 8, "frequency_cm-1": 41, "speed_km_per_s": 4.0, "lifetime_ps": 20, "percent_of_heat": 2.2}, {"branch": 2, "at": "q = (1/7, 0, 0)", "equivalent_wavevectors": 4, "frequency_cm-1": 20, "speed_km_per_s": 2.9, "lifetime_ps": 69, "percent_of_heat": 2.2}, {"branch": 3, "at": "q = (1/7, 1/7, 0)", "equivalent_wavevectors": 4, "frequency_cm-1": 52, "speed_km_per_s": 5.2, "lifetime_ps": 24, "percent_of_heat": 2.1}], "heat_capacity_weighted_anharmonic_linewidth_percent_of_frequency": 2.2, "cubic_forces_at_classical_thermal_displacements_percent_of_harmonic": 14, "four_phonon_percent_of_heat_carrying_phonons_scattering": 6, "tunnelling_percent_of_conductivity": 5}, "structure": {"origin_choice": 2, "cell": {"a": 7.026, "c": 6.214}, "sites": [["Tm", "4a", 0, 0.75, 0.125], ["V", "4b", 0, 0.25, 0.375], ["O", "16h", 0, 0.0639, 0.199]], "relaxed_in": "r²SCAN", "starting_structure": "a calculated one from the Materials Project"}, "ground_state": {"method": "r²SCAN", "program": "our DFT code", "energy_above_hull_meV_per_atom": 0, "magnetic_order_without_4f_moments": "none"}, "notes_on_the_results": {"notes": ["The conductivity would be 7% higher without four-phonon scattering, and 1% higher in the relaxation-time approximation.", "Our own correction for the longest sound waves, which phono3py's mesh samples poorly, gives 11% of the conductivity.", "The grains' walls are taken to scatter every phonon. The conductivity in grains includes 0.37 W/(m K) of tunnelling, which was calculated again with the walls' scattering added to the modes' widths. The values by axis within one grain include tunnelling.", "Tunnelling isn't calculated again for the mean values without four-phonon scattering and with one isotope of each element, but is held at 0.36 W/(m K).", "By the fitted force constants, the lowest optical mode at Γ is 95 cm⁻¹, moving the atoms mostly perpendicular to c, with 100% of its kinetic energy on O; and the lowest mode of the waves that double the cell, at the zone-boundary point q = (0, 0, 1), is 56 cm⁻¹, moving the atoms mostly perpendicular to c, with 66% of its kinetic energy on Tm, 17% on O and 17% on V. A mode can be low because its atoms are heavy, so these shares needn't show which atom is held most loosely.", "A separate calculation of its harmonic spectrum, by frozen waves, found no imaginary mode at its own wavevectors."]}, "run_times": {"this_property": ["Drawing of randomly displaced supercells: 2 s on 4 vCPUs (Intel Xeon).", "Our DFT code, r²SCAN single point, 38 runs: from 18 s (48 atoms, 4 k-points) to 31 s (48 atoms, 2×2×2 k-mesh) on 4 vCPUs (AMD EPYC), summing to 16 min.", "Our DFT code, r²SCAN single point, 42 runs: from 9 s (48 atoms, 12 k-points) to 24 s (60 atoms, 12 k-points) on 16 vCPUs, summing to 10 min.", "Our DFT code, r²SCAN DFPT permittivity and Born charges with their ground state (12 atoms, 4×4×4 k-mesh): 91 s on 4 vCPUs (AMD EPYC).", "phono3py and FourPhonon, phonon Boltzmann transport with three-phonon scattering and randomly sampled four-phonon processes, after a fit of force constants to given forces (12 atoms, 686 three-phonon q-points): 11 min on 16 vCPUs (AMD EPYC).", "Together these used 6.8 vCPU-hours."]}}